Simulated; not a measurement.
{"material": "amorphous Sc₀.₉Lu₀.₁O₁.₅ on monolayer WS₂", "family": "amorphous insulators on monolayer channels", "design": {"channel": "WS2", "host": "Sc", "guest": "Lu", "share": 0.1, "nitrogen": 0}, "what": "one periodic stack of partly crystallised Sc₀.₉Lu₀.₁O₁.₅ and monolayer WS₂, with two interfaces", "formula": "Lu5Sc43W12H8O76S24", "method": "A stack is periodic, with one perfect trigonal prismatic sheet of 12 formula units between the two faces of a film of the insulator. The film was melted and quenched alone by the learned potential PET-MAD, with every mass set to 25 u, and four hydrogens on each face, which extra anions balance (two H₂O in an oxide). Restraints kept it within 21 Å, the anions apart, and each hydrogen on an anion near its face. That potential, with D3's dispersion, laid the sheet on the film and set the stack's height. Then r²SCAN+rVV10 relaxed its atoms for up to about eight steps at Γ, and r²SCAN at one other k-point lined up the sheet and the film's middle by the potentials at their atoms. The insulator's edges are medians over 6 cells of the glass alone, which PET-MAD quenched and r²SCAN relaxed. They are from PBE0 with 1/ε∞ of exact exchange, in one snapshot of PET-MAD's zero-point and 300 K vibrations. The sheet is cut from the 2H crystal, as r²SCAN+rVV10 relaxes that. Its edges are the free sheet's in HSE06, each moved as spin–orbit coupling moves r²SCAN's. The code is our DFT code, but for the crystal, the spin–orbit shifts and the glass's ε∞, which are VASP's.", "check_against_measurements": {"summary": "This method failed its check, against 20 barriers for holes by photoemission on MoS₂ and WS₂ of one or more layers. A change of insulator was 1.31 eV off (root mean square), where 0.5 was allowed and predicting no change gives 1.28. The values were 1.0 eV off, and the worst, one each of TiO₂ and ZnO, 2.5 eV. Three changes of channel on silica were 0.95 eV off, against 0.57. Six conduction edges by internal photoemission were from 0.4 eV too low to 1.4 eV too high. These figures are from before hydrogen was tethered to the anions in the melt. The channel's gap, which the barrier for electrons subtracts, is unchecked, as are the density, the permittivity and the bonds.", "properties": {}}, "caveats": ["The barriers rest on the dipoles of the film's faces, which the potential and the assumed amount of hydrogen set, and the standard errors leave that out. The potential feels no long-range field, and nothing keeps a film unpolarised. So a stack's barriers are for the film's middle, between faces whose own can differ by 2 eV. An insulator that is grown on a sheet may meet it quite differently, and its screening of the sheet's gap isn't included.", "A stack has a gap if r²SCAN gives it over 0.3 eV at its one k-point. The others are averaged in, and the mean is unsound if they are the majority.", "By our own rule, a cell is partly crystallised if its cations' strongest Bragg peak is over half a perfect crystal's. Glassy ones have 0.15 to 0.4 of it, and some lie between.", "The hybrid's gaps of these glasses can miss those of real films by about 2 eV either way. Silica's is 9.9 eV against a measured 8.9 (Afanas'ev and Stesmans, 2000).", "The quick quench leaves defects in some films, such as molecules of water, or silicon with under four anions."], "this_stack": {"electron_barrier_ev": 2.077, "hole_barrier_ev": 1.723, "r2scan_gap_at_one_k_point_ev": 2.422}, "mean_of_all_stacks": {"electron_barrier_ev": 2.48, "hole_barrier_ev": 1.322, "percent_with_a_gap": 93.75}, "partly_crystallised": true, "strongest_bragg_peak_of_the_cations": 0.548, "closest_pair_across_without_hydrogen": {"atoms": "S–O", "angstrom": 2.92}, "hydrogens_on_no_anion": 0, "oxygens_with_two_or_more_hydrogens": 0, "quench_ps": 14.7, "structure_from_learned_potential": {"lattice_angstrom": [[10.97, 0.0, 0.0], [-5.485, 9.5, 0.0], [0.0, 0.0, 24.144]], "sites_fractional": [["W", 0.1569, 0.6514, 0.07], ["S", 0.8255, 0.3196, 0.0046], ["S", 0.8244, 0.3196, 0.1341], ["W", 0.3247, 0.9855, 0.0693], ["S", 0.9913, 0.6522, 0.005], ["S", 0.9899, 0.6516, 0.1347], ["W", 0.1589, 0.1519, 0.0695], ["S", 0.8238, 0.8176, 0.0059], ["S", 0.8244, 0.8184, 0.1337], ["W", 0.3238, 0.4848, 0.0701], ["S", 0.9898, 0.1503, 0.0058], ["S", 0.9912, 0.1504, 0.1332], ["W", 0.4904, 0.8181, 0.0696], ["S", 0.1576, 0.4848, 0.0051], ["S", 0.1564, 0.4846, 0.1348], ["W", 0.4896, 0.3177, 0.0689], ["S", 0.1573, 0.9851, 0.0047], ["S", 0.1592, 0.9859, 0.1343], ["W", 0.6561, 0.6506, 0.0697], ["S", 0.3232, 0.3187, 0.0047], ["S", 0.3242, 0.3182, 0.1349], ["W", 0.8227, 0.9844, 0.0696], ["S", 0.4905, 0.6512, 0.0052], ["S", 0.4915, 0.6526, 0.1348], ["W", 0.6577, 0.1531, 0.0689], ["S", 0.3236, 0.8179, 0.005], ["S", 0.3242, 0.8193, 0.1345], ["W", 0.8246, 0.4855, 0.0694], ["S", 0.4902, 0.1516, 0.0041], ["S", 0.4914, 0.1529, 0.1335], ["W", 0.9919, 0.8183, 0.0699], ["S", 0.6576, 0.4855, 0.0047], ["S", 0.6559, 0.4827, 0.1334], ["W", 0.9909, 0.3188, 0.0696], ["S", 0.6573, 0.9848, 0.0046], ["S", 0.6568, 0.9874, 0.1331], ["Lu", 0.9232, 0.0378, 0.2912], ["O", 0.3902, 0.4066, 0.5907], ["O", 0.6377, 0.3952, 0.5909], ["O", 0.7919, 0.3555, 0.782], ["Lu", 0.6232, 0.8321, 0.7356], ["O", 0.6424, 0.0353, 0.7613], ["Sc", 0.7705, 0.1025, 0.6289], ["O", 0.2445, 0.0652, 0.4254], ["O", 0.1654, 0.8629, 0.3329], ["Sc", 0.137, 0.1774, 0.4277], ["O", 0.7304, 0.3297, 0.2792], ["Sc", 0.0715, 0.4034, 0.6575], ["O", 0.2873, 0.8778, 0.7405], ["O", 0.761, 0.624, 0.2417], ["O", 0.1562, 0.5578, 0.5025], ["Sc", 0.1394, 0.8944, 0.6185], ["O", 0.6229, 0.6754, 0.6679], ["O", 0.9262, 0.7628, 0.6053], ["Sc", 0.4684, 0.8948, 0.5994], ["O", 0.0976, 0.5386, 0.7203], ["Lu", 0.2374, 0.0543, 0.2871], ["Sc", 0.9412, 0.114, 0.5274], ["O", 0.315, 0.4099, 0.8353], ["O", 0.2536, 0.8036, 0.619], ["O", 0.4098, 0.6337, 0.7409], ["O", 0.7084, 0.8895, 0.2453], ["O", 0.1809, 0.4962, 0.2802], ["Sc", 0.6141, 0.7965, 0.5075], ["Sc", 0.1907, 0.2238, 0.6003], ["Sc", 0.9518, 0.4063, 0.2819], ["Lu", 0.8284, 0.5256, 0.4237], ["Sc", 0.8332, 0.2001, 0.775], ["O", 0.9515, 0.4689, 0.6149], ["O", 0.6666, 0.5332, 0.8104], ["O", 0.1849, 0.2822, 0.6809], ["O", 0.1002, 0.343, 0.5747], ["O", 0.1629, 0.1965, 0.3055], ["O", 0.4832, 0.2456, 0.4967], ["O", 0.7957, 0.5654, 0.3419], ["O", 0.8972, 0.2287, 0.6882], ["O", 0.7889, 0.5228, 0.6995], ["O", 0.5808, 0.0989, 0.6329], ["O", 0.2849, 0.5658, 0.6375], ["Sc", 0.4267, 0.5181, 0.6724], ["O", 0.1975, 0.1, 0.8001], ["Sc", 0.5177, 0.9189, 0.397], ["O", 0.439, 0.5438, 0.4929], ["O", 0.4309, 0.9928, 0.5311], ["Sc", 0.8245, 0.544, 0.6177], ["O", 0.0283, 0.9325, 0.2578], ["Sc", 0.2445, 0.2813, 0.7667], ["O", 0.9617, 0.3471, 0.3594], ["O", 0.4972, 0.2133, 0.7074], ["O", 0.1511, 0.1517, 0.5125], ["Sc", 0.6412, 0.4572, 0.2942], ["O", 0.4976, 0.5436, 0.3166], ["O", 0.0298, 0.2067, 0.7744], ["Sc", 0.4933, 0.5587, 0.8036], ["O", 0.0626, 0.6207, 0.3993], ["Sc", 0.4949, 0.2217, 0.6255], ["Sc", 0.5895, 0.1512, 0.3109], ["O", 0.4212, 0.0383, 0.2568], ["Sc", 0.9415, 0.7334, 0.2921], ["O", 0.971, 0.0683, 0.6055], ["O", 0.8014, 0.1872, 0.5506], ["O", 0.6966, 0.0501, 0.3433], ["Sc", 0.2162, 0.6721, 0.3232], ["Sc", 0.9096, 0.7613, 0.5177], ["O", 0.9279, 0.7644, 0.4313], ["Sc", 0.9381, 0.5432, 0.7536], ["O", 0.4357, 0.8032, 0.3234], ["Sc", 0.7649, 0.8148, 0.6187], ["O", 0.6665, 0.0073, 0.4607], ["Sc", 0.5967, 0.7624, 0.3088], ["O", 0.45, 0.4151, 0.7389], ["O", 0.1331, 0.8601, 0.5192], ["O", 0.7878, 0.954, 0.6795], ["O", 0.2803, 0.5473, 0.3809], ["O", 0.3198, 0.8323, 0.4336], ["O", 0.6903, 0.6765, 0.5447], ["O", 0.6408, 0.7584, 0.8146], ["O", 0.0344, 0.6188, 0.2765], ["O", 0.8012, 0.8226, 0.3293], ["O", 0.5995, 0.7641, 0.4127], ["Lu", 0.9444, 0.406, 0.532], ["Sc", 0.2962, 0.522, 0.5536], ["Sc", 0.2919, 0.0735, 0.5115], ["O", 0.0148, 0.2669, 0.4607], ["Sc", 0.1051, 0.471, 0.4216], ["Sc", 0.5565, 0.4601, 0.5254], ["Sc", 0.2734, 0.4057, 0.3167], ["O", 0.4719, 0.2553, 0.3231], ["O", 0.5398, 0.1223, 0.4012], ["O", 0.1022, 0.9715, 0.6866], ["Sc", 0.1268, 0.9144, 0.7623], ["O", 0.9174, 0.2151, 0.2488], ["Sc", 0.8197, 0.7445, 0.8176], ["O", 0.9257, 0.8786, 0.8814], ["Sc", 0.006, 0.0728, 0.8401], ["Sc", 0.266, 0.7753, 0.5116], ["O", 0.6657, 0.9102, 0.5806], ["Sc", 0.6313, 0.3949, 0.7503], ["Sc", 0.8336, 0.1778, 0.4043], ["O", 0.8655, 0.5601, 0.5174], ["O", 0.6014, 0.4679, 0.4328], ["O", 0.3159, 0.3351, 0.4002], ["Sc", 0.2859, 0.706, 0.6993], ["Sc", 0.9879, 0.0733, 0.703], ["O", 0.7967, 0.3212, 0.4548], ["Sc", 0.1432, 0.8401, 0.4122], ["O", 0.4847, 0.8602, 0.6799], ["O", 0.9464, 0.0647, 0.3866], ["O", 0.9882, 0.7189, 0.7916], ["O", 0.4177, 0.7403, 0.5412], ["Sc", 0.4532, 0.2506, 0.4083], ["O", 0.2894, 0.102, 0.5975], ["O", 0.9215, 0.9232, 0.7713], ["O", 0.1294, 0.2259, 0.8948], ["Sc", 0.8208, 0.8634, 0.409], ["Sc", 0.4853, 0.0259, 0.7198], ["O", 0.8353, 0.1064, 0.8505], ["O", 0.8498, 0.9151, 0.4951], ["Sc", 0.6203, 0.1491, 0.493], ["Sc", 0.4657, 0.545, 0.4117], ["H", 0.7475, 0.6739, 0.2118], ["H", 0.9397, 0.217, 0.21], ["H", 0.6751, 0.9304, 0.2181], ["H", 0.411, 0.9572, 0.2372], ["H", 0.2463, 0.3439, 0.8653], ["H", 0.7458, 0.0319, 0.8633], ["H", 0.9179, 0.8619, 0.9207], ["H", 0.0825, 0.2679, 0.9138]]}, "structure_after_r2scan": {"lattice_angstrom": [[10.97, 0.0, 0.0], [-5.485, 9.5, 0.0], [0.0, 0.0, 24.144]], "sites_fractional": [["W", 0.1034, 0.5927, 0.0648], ["S", 0.7708, 0.2598, 0.9993], ["S", 0.7703, 0.2587, 0.1296], ["W", 0.271, 0.9256, 0.0647], ["S", 0.9369, 0.5921, 0.9996], ["S", 0.9371, 0.5927, 0.13], ["W", 0.1042, 0.0925, 0.0646], ["S", 0.769, 0.7576, 0.9994], ["S", 0.7703, 0.7608, 0.1282], ["W", 0.2706, 0.4251, 0.065], ["S", 0.9373, 0.0921, 0.9993], ["S", 0.9364, 0.0908, 0.129], ["W", 0.4362, 0.7583, 0.0644], ["S", 0.1043, 0.4262, 0.0], ["S", 0.1031, 0.4255, 0.1296], ["W", 0.4371, 0.2588, 0.0653], ["S", 0.1048, 0.9261, 0.9999], ["S", 0.1039, 0.9252, 0.1295], ["W", 0.603, 0.5916, 0.0647], ["S", 0.2719, 0.2592, 0.0002], ["S", 0.2698, 0.2583, 0.1305], ["W", 0.7698, 0.926, 0.0637], ["S", 0.4363, 0.5912, 0.9996], ["S", 0.4371, 0.5926, 0.13], ["W", 0.6037, 0.0932, 0.0641], ["S", 0.2699, 0.7586, 0.9996], ["S", 0.2704, 0.759, 0.1299], ["W", 0.7707, 0.4259, 0.0649], ["S", 0.4368, 0.0931, 0.9996], ["S", 0.4374, 0.0919, 0.1298], ["W", 0.937, 0.7587, 0.0645], ["S", 0.6033, 0.4249, 1.0], ["S", 0.604, 0.4258, 0.1302], ["W", 0.9367, 0.2585, 0.0644], ["S", 0.6026, 0.9256, 0.999], ["S", 0.603, 0.9263, 0.1285], ["Lu", 0.9396, 0.0539, 0.2943], ["O", 0.4041, 0.4243, 0.5907], ["O", 0.6513, 0.4117, 0.592], ["O", 0.8039, 0.3715, 0.7811], ["Lu", 0.6378, 0.848, 0.7362], ["O", 0.6579, 0.0524, 0.7607], ["Sc", 0.7865, 0.1173, 0.6281], ["O", 0.2589, 0.0805, 0.4175], ["O", 0.1748, 0.86, 0.3361], ["Sc", 0.152, 0.1939, 0.4211], ["O", 0.7486, 0.3486, 0.2792], ["Sc", 0.086, 0.4198, 0.6584], ["O", 0.3012, 0.8961, 0.7401], ["O", 0.781, 0.6391, 0.2396], ["O", 0.172, 0.574, 0.5036], ["Sc", 0.1538, 0.9137, 0.6199], ["O", 0.6345, 0.6888, 0.6695], ["O", 0.9423, 0.7805, 0.6062], ["Sc", 0.4827, 0.9111, 0.6005], ["O", 0.1097, 0.5552, 0.7209], ["Lu", 0.2573, 0.0697, 0.3066], ["Sc", 0.9581, 0.1274, 0.5256], ["O", 0.3258, 0.4228, 0.8364], ["O", 0.2674, 0.8213, 0.618], ["O", 0.4224, 0.6497, 0.7424], ["O", 0.7279, 0.9055, 0.2452], ["O", 0.1957, 0.5082, 0.2806], ["Sc", 0.6267, 0.8116, 0.5088], ["Sc", 0.2041, 0.2409, 0.6003], ["Sc", 0.9663, 0.4181, 0.2821], ["Lu", 0.8443, 0.5413, 0.425], ["Sc", 0.8475, 0.2173, 0.7742], ["O", 0.963, 0.4799, 0.6156], ["O", 0.6816, 0.5514, 0.8101], ["O", 0.2013, 0.3005, 0.6811], ["O", 0.1162, 0.3603, 0.5749], ["O", 0.1728, 0.2123, 0.322], ["O", 0.4956, 0.2628, 0.4978], ["O", 0.8118, 0.5828, 0.3434], ["O", 0.9133, 0.242, 0.6884], ["O", 0.8058, 0.5432, 0.6998], ["O", 0.5962, 0.1147, 0.6337], ["O", 0.2986, 0.584, 0.6385], ["Sc", 0.4376, 0.5322, 0.6739], ["O", 0.2091, 0.1144, 0.803], ["Sc", 0.5288, 0.9347, 0.3981], ["O", 0.4611, 0.5715, 0.4942], ["O", 0.4452, 0.0113, 0.5327], ["Sc", 0.8398, 0.5599, 0.6176], ["O", 0.0572, 0.9589, 0.2662], ["Sc", 0.2583, 0.2945, 0.7673], ["O", 0.9746, 0.3625, 0.3605], ["O", 0.5111, 0.2315, 0.7062], ["O", 0.1646, 0.1649, 0.5094], ["Sc", 0.6597, 0.4777, 0.2941], ["O", 0.5161, 0.5651, 0.3173], ["O", 0.0454, 0.2228, 0.7748], ["Sc", 0.5059, 0.575, 0.8052], ["O", 0.074, 0.6318, 0.4024], ["Sc", 0.508, 0.2349, 0.6241], ["Sc", 0.609, 0.1744, 0.3147], ["O", 0.4305, 0.0417, 0.2712], ["Sc", 0.9598, 0.749, 0.2932], ["O", 0.9872, 0.0854, 0.6048], ["O", 0.8164, 0.2006, 0.5502], ["O", 0.7088, 0.0657, 0.3438], ["Sc", 0.227, 0.6835, 0.3244], ["Sc", 0.9233, 0.7774, 0.5188], ["O", 0.9402, 0.7772, 0.4327], ["Sc", 0.9515, 0.5611, 0.7549], ["O", 0.4456, 0.8185, 0.3231], ["Sc", 0.7765, 0.8265, 0.62], ["O", 0.6767, 0.0206, 0.4618], ["Sc", 0.6116, 0.7822, 0.3104], ["O", 0.4634, 0.4319, 0.7406], ["O", 0.1473, 0.8774, 0.5168], ["O", 0.8022, 0.9688, 0.6794], ["O", 0.2941, 0.5628, 0.3812], ["O", 0.3348, 0.8485, 0.436], ["O", 0.7061, 0.6921, 0.5465], ["O", 0.6539, 0.7748, 0.8156], ["O", 0.0454, 0.6281, 0.277], ["O", 0.8155, 0.836, 0.3296], ["O", 0.6124, 0.7842, 0.4105], ["Lu", 0.9595, 0.4204, 0.5326], ["Sc", 0.3116, 0.5399, 0.5547], ["Sc", 0.3035, 0.0903, 0.5103], ["O", 0.0293, 0.2827, 0.4603], ["Sc", 0.1201, 0.4851, 0.4235], ["Sc", 0.5709, 0.4779, 0.5267], ["Sc", 0.2927, 0.426, 0.3193], ["O", 0.4923, 0.282, 0.3254], ["O", 0.5553, 0.1412, 0.4032], ["O", 0.1191, 0.9916, 0.6882], ["Sc", 0.1412, 0.9308, 0.7641], ["O", 0.9462, 0.2323, 0.247], ["Sc", 0.8326, 0.7605, 0.8189], ["O", 0.938, 0.8948, 0.8828], ["Sc", 0.0164, 0.0884, 0.8408], ["Sc", 0.2793, 0.7912, 0.5144], ["O", 0.6795, 0.9244, 0.5817], ["Sc", 0.6462, 0.4128, 0.7497], ["Sc", 0.8468, 0.1932, 0.4055], ["O", 0.8813, 0.5765, 0.5194], ["O", 0.6194, 0.4899, 0.4355], ["O", 0.3391, 0.3589, 0.4046], ["Sc", 0.2999, 0.7222, 0.7011], ["Sc", 0.001, 0.0886, 0.7035], ["O", 0.81, 0.3367, 0.4562], ["Sc", 0.1536, 0.848, 0.4159], ["O", 0.498, 0.8757, 0.6809], ["O", 0.9507, 0.0752, 0.3887], ["O", 0.002, 0.7368, 0.7934], ["O", 0.4317, 0.7577, 0.5429], ["Sc", 0.4749, 0.2766, 0.4106], ["O", 0.3011, 0.1179, 0.5963], ["O", 0.9326, 0.9394, 0.7718], ["O", 0.126, 0.244, 0.8969], ["Sc", 0.8317, 0.8743, 0.4096], ["Sc", 0.5012, 0.0444, 0.7193], ["O", 0.8442, 0.1206, 0.8495], ["O", 0.8591, 0.9268, 0.4954], ["Sc", 0.6337, 0.1636, 0.4943], ["Sc", 0.4837, 0.5662, 0.413], ["H", 0.759, 0.7019, 0.2196], ["H", 0.9988, 0.2516, 0.213], ["H", 0.6926, 0.9482, 0.2198], ["H", 0.4211, 0.9487, 0.2747], ["H", 0.2555, 0.3647, 0.8662], ["H", 0.7538, 0.0424, 0.8596], ["H", 0.9738, 0.8841, 0.9177], ["H", 0.0691, 0.2835, 0.9086]]}, "definitions": "The barrier for holes is the channel's valence edge less the insulator's, and that for electrons is the insulator's conduction edge less the channel's. By our own rule, the glass's valence edge passes over one filled level for every 20 anions, which in oxides usually puts it 0.2 to 0.7 eV under the highest, and with nitrogen can put it further. Its conduction edge passes over up to as many empty levels that are spread over fewer than ten atoms.", "run_times": ["r²SCAN and HSE06 on the channel in our DFT code, 2 runs (3 to 12 atoms): 22 to 28 s each on 16 vCPUs (AMD EPYC, Intel Xeon).", "melt, quench and vibrations of the glass with PET-MAD, 6 runs (105 atoms): 1,965 to 2,564 s each on 4 vCPUs (AMD EPYC).", "r²SCAN relaxation of the glass in our DFT code, 6 runs (105 atoms): 115 to 315 s each on 16 vCPUs (AMD EPYC).", "levels of the glass in our DFT code, once with HSE06 and twice with dielectric-dependent PBE0, 6 runs (105 atoms): 266 to 938 s each on 16 vCPUs (AMD EPYC, Intel Xeon).", "melt and quench of the film with PET-MAD, 16 runs (132 atoms): 1,989 to 4,510 s each on 4 vCPUs (AMD EPYC).", "relaxation of the sheet on the film with PET-MAD and D3, 16 runs (168 atoms): 335 to 875 s each on 4 vCPUs (AMD EPYC, Intel Xeon).", "r²SCAN+rVV10 relaxation of the stack in our DFT code, 16 runs (168 atoms): 76 to 1,269 s each on 16 vCPUs (AMD EPYC, Intel Xeon)."]}